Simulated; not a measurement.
{"formula": "OsP2", "space_group": "Pnnm", "property": "the paramagnet's gap, local moments and mass enhancement, from its d electrons' repulsion", "method": {"name": "DFT+DMFT, starting from the crystal as relaxed in r²SCAN", "program": "w2dynamics 1.1.5; Quantum ESPRESSO 7.5; TRIQS 4.0.2", "settings": {"double_counting": "fixed", "kelvin": 600, "anion_u": true}, "run_in": "r²SCAN+DMFT at 600 K with a fixed double counting", "by_quantity": ["band gap: r²SCAN+DMFT at 600 K with a fixed double counting, paramagnetic"], "in_general": "Dynamical mean-field theory solves open d shells' density–density repulsion by quantum Monte Carlo, without magnetic order, spin–orbit coupling or correlations between atoms. It starts from DFT, with a fixed U lowering anions' p levels. U is from linear response (±0.5 eV), and J 70% of the atom's. Gaps are mostly within 1 eV of measurement (Fe₂O₃'s is nearly doubled), γ within about threefold. Some Mott insulators stay metallic. Its bands are r²SCAN's, or PBEsol's if that loop fails, lets a d count run away or loses a high spin. In our tests its gaps on r²SCAN's and PBEsol's bands differed by up to about 0.8 eV, either way. On r²SCAN's its γ was lower in 9 of 10 metals, typically by 15%, and so further below measurement in 8. On r²SCAN's bands over a third of the high-spin oxides of Mn, Fe and Co didn't settle, and so got no values. On PBEsol's, the fluoride MnF₂'s gap is 2 to 4 eV too narrow. Quantum ESPRESSO gives the bands and U. TRIQS gives the orbitals and lattice sums, and w2dynamics the Monte Carlo, which TRIQS repeats. Our own scripts run the loop, fit the self-energy, and derive gaps, masses and γ.", "caveats": ["A broad band may give none, though it holds many states. The gap is found from a self-energy that is continued from imaginary frequencies, so gaps that differ by under about 0.4 eV may differ only by noise.", "Hund's coupling, the double counting and the use of a U on anions were chosen here to suit measured gaps, masses and heat capacities, perhaps including this crystal's."]}, "structure": {"cell": {"a": 5.101, "b": 5.909, "c": 2.943}, "sites": [["Os", "2a", 0, 0, 0], ["P", "4g", 0.1633, 0.3729, 0]], "relaxed_in": "r²SCAN", "starting_structure": "a measured one from the Crystallography Open Database"}, "values": {"paramagnet's_state_by_DMFT_(insulator_semimetal_bad_metal_damped_metal_or_Fermi_liquid)": "insulator", "paramagnet's_gap_by_DMFT_in_eV": 1.1, "magnetic_ions'_share_of_the_states_at_the_poorer_edge_of_the_gap_by_DMFT_taken_as_0_if_there_is_no_gap_or_a_wide_band_sets_it_in_%": 0, "mass_enhancement_by_DMFT": null, "electronic_heat_capacity_coefficient_γ_by_DMFT_per_formula_unit_in_mJ/(mol_K²)": null, "paramagnet's_largest_lasting_local_moment_along_one_axis_by_DMFT_in_μB": 0.0, "largest_instantaneous_local_moment_along_one_axis_by_DMFT_in_μB": 1.42}, "notes_on_the_results": {"notes": ["DFT+DMFT of the paramagnet at 600 K, by w2dynamics and TRIQS on Quantum ESPRESSO's r²SCAN bands without spin (with a GGA's pseudopotentials). The p levels are lowered by a fixed U, from linear response in other compounds: 2 eV on P. The d shells have U from linear response in PBEsol and J at 70% of the free atom's: 4.1 and 0.57 eV for Os. Spin–orbit coupling is left out, though in Os it can decide the state. The double counting is fixed at the bands' own d counts, which holds the shells near those, in place of the density's feedback.", "The paramagnet is an insulator, with a gap of 1.1 eV, where the bands have a gap of 1.0 eV. In their nearest 0.5 eV, the main bodies of states are 63% Os d on the filled side and 44% Os d on the empty one. They begin 0.3 eV further apart than the gap's edges, so the few states that set it may be of another kind.", "Os's d shell holds 7.34 electrons with its share of the bonds (7.29 in the bands), and that number fluctuates by ±1.04. Electrons in each orbital (x lies along a, and z at right angles to a and b): eg 1.27; eg 1.36; t₂g 1.75; t₂g 1.77; t₂g (dz²) 1.19.", "Os's moment is 1.42 μB at any instant, as a root mean square along one axis, and 0.01 μB of that lasts rather than being screened. Its d states peak at about −2.0, +1.6 and +3.6 eV from the middle of the gap. Its orbitals mix with each other more than the method allows for. Peaks that lie over 1 eV away are rough, and may merge. A broad band may give none, though it holds many states. The gap is found from a self-energy that is continued from imaginary frequencies, so gaps that differ by under about 0.4 eV may differ only by noise."], "on_the_method": {"caveats": ["In their nearest 0.5 eV, the main bodies of states are 63% Os d on the filled side and 44% Os d on the empty one. They begin 0.3 eV further apart than the gap's edges, so the few states that set it may be of another kind."]}}, "run_times": {"this_calculation": ["Quantum ESPRESSO, DFPT@PBEsol linear-response Hubbard U with its ground state (6 atoms, 1 perturbed atom, coarse k- and q-meshes): 3.8 min on 16 vCPUs (Intel Xeon)."]}}